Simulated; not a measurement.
{"formula": "LuAc2SbO7", "space_group": "Imma", "property": "electric field gradients and quadrupole couplings", "method": {"name": "r²SCAN", "program": "dft", "known_error": "In our tests on 74 crystals, 83 quadrupole couplings of various elements lay typically 10% from the measured ones, and within 25% four times in five, though small ones can be far off."}, "notes": ["The gradients are for atoms at rest. Vzz is the tensor's principal value of largest size. A coupling is the size of eQVzz/h, for the isotope's tabulated quadrupole moment Q (Stone, IAEA, INDC(NDS)-0833, 2021). A site's number counts its element's sites in the structure's order.", "Spin–orbit coupling is left out, which can move the gradients at and beside Lu and Sb. In our tests it moved some heavy elements' by next to nothing, and Bi's in Bi₂Se₃ by over half.", "We haven't compared a gradient at Ac1 and Ac2 with measurement, so the known error doesn't cover it.", "The remaining notes are on the crystal's structure and ground state.", "The gap in r²SCAN is typically 20 to 30% too narrow, by our tests.", "With spin–orbit coupling a gap in r²SCAN is usually too narrow, so it needn't be nearer the real one than the gap without."], "caution": "Some of these results are doubtful; see the notes after them.", "values": {"sites": {"Lu": {"Vzz_1e21_V_per_m2": -17.9, "asymmetry": 0.82, "isotope": "175Lu", "quadrupole_coupling_size_MHz": 1507, "highest_NQR_line_MHz": 300}, "Ac1": {"Vzz_1e21_V_per_m2": -37.2, "asymmetry": 0.68}, "Ac2": {"Vzz_1e21_V_per_m2": -39.8, "asymmetry": 0.41}, "Sb": {"Vzz_1e21_V_per_m2": 12.6, "asymmetry": 0.21, "Vzz_axis": "at 86° to its shortest bond (to O)", "isotope": "121Sb", "quadrupole_coupling_size_MHz": 165, "highest_NQR_line_MHz": 49.1}, "O1": {"Vzz_1e21_V_per_m2": -1.2, "asymmetry": 0.28, "isotope": "17O", "quadrupole_coupling_size_MHz": 0.743, "highest_NQR_line_MHz": 0.22}, "O2": {"Vzz_1e21_V_per_m2": 9.16, "asymmetry": 0.72, "isotope": "17O", "quadrupole_coupling_size_MHz": 5.67, "highest_NQR_line_MHz": 1.57}, "O3": {"Vzz_1e21_V_per_m2": 0.69, "asymmetry": 0.42, "isotope": "17O", "quadrupole_coupling_size_MHz": 0.43, "highest_NQR_line_MHz": 0.125}, "O4": {"Vzz_1e21_V_per_m2": 8.36, "asymmetry": 0.11, "isotope": "17O", "quadrupole_coupling_size_MHz": 5.18, "highest_NQR_line_MHz": 1.55}}}, "structure": {"cell": {"a": 7.771, "b": 7.819, "c": 11.013}, "sites": [["Lu", "4c", 0.25, 0.25, 0.25], ["Ac", "4a", 0, 0, 0], ["Ac", "4d", 0.25, 0.25, 0.75], ["Sb", "4b", 0, 0, 0.5], ["O", "4e", 0, 0.25, 0.1542], ["O", "4e", 0, 0.25, 0.5605], ["O", "4e", 0, 0.25, 0.8723], ["O", "16j", 0.1868, 0.0338, 0.378]], "relaxed_in": "r²SCAN", "starting_structure": "a guess, made by putting other elements into another crystal's structure, and relaxing or resizing it with learned potentials"}, "ground_state": {"method": "r²SCAN", "program": "dft", "energy_above_hull_meV_per_atom": 0, "magnetic_order": "none"}, "notes_on_the_results": {"notes": ["By Löwdin's projections, Sb's p orbital along the axis of Vzz holds 0.58 electrons, and the two across it 0.59 each on average. These counts move charge from anions to cations, so they compare only between sites with like neighbours, and to about 0.03 electron. In our tests an imbalance of under 0.2 electron followed the gradient poorly.", "Where the asymmetry is near 1, Vzz's sign and axis say little."]}, "run_times": {"this_property": ["r²SCAN single point with electric field gradients (22 atoms, 5×5×5 k-mesh): 75 s on 4 vCPUs (Intel Xeon).", "r²SCAN single point (22 atoms, 5×5×5 k-mesh): 97 s on 4 vCPUs (Intel Xeon).", "Together these used 11 vCPU-minutes."]}}